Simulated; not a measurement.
{"formula": "CaZn2As2", "space_group": "P-3m1", "property": "point defect", "of": {"defect": "Zn vacancy"}, "method": {"name": "r²SCAN supercell at one k-point, searched from several starting structures in PBEsol, corrected for its size, and set against HSE06's band edges", "program": "VASP 6.6.1, with our DFT code for the band edges and the permittivity, and pydefect 0.10.1 for the correction", "known_error": "This sort of defect wasn't checked systematically, but donors' levels deeper than 0.1 eV were 0.4 eV from measured ones on average, and anion vacancies' 0.6 eV; formation energies were 0.5 eV off for Schottky and Frenkel pairs, nearly all in halides, and a like calculation of neutral oxygen vacancies was 0.8 eV off."}, "notes": ["Charges from +2 to −2 were calculated, in a supercell of 50 atoms whose images lie 10.0 Å apart. There, at one mean-value k-point, away from Γ, VASP relaxed 21 defect structures with PBEsol, and then, with r²SCAN, the best at each charge that the defect held. A relaxation stops, often at its first step in the second functional, once it is predicted to gain under 4 meV more in the first or 8 meV in the second, and that gain is counted. One that runs out of steps may have up to 50 meV left. The size correction (after Kumagai and Oba) uses a static permittivity of 18 to 21 by axis.", "At a charge of 0 or above, the vacancy's holes can bond the anions around it in many ways. So further starting structures brought those anions together, or moved one towards the empty site. The most promising new structures, if any, were also relaxed in r²SCAN, and count where it finds them clearly lower. A still lower one isn't ruled out."], "caution": "Some of these results are doubtful; see the notes after them.", "values": {"host_band_gap_eV": 1.28, "stable_charges": [0, -1, -2], "transition_levels": [{"charges": "0/-1", "above_valence_band_eV": 0.01, "below_conduction_band_eV": 1.27, "kind": "shallow acceptor"}, {"charges": "-1/-2", "above_valence_band_eV": 0.06, "below_conduction_band_eV": 1.22, "kind": "shallow acceptor"}], "formation_energy_with_fermi_level_at_valence_band_top_eV": {"0": 1.26, "-1": 1.28, "-2": 1.34}, "formation_energy_with_fermi_level_in_mid_gap_eV": 0.05, "growth_for_these_energies": {"favours_the_defect": "most", "chemical_potentials_from_elements_at_0_K_eV": {"Zn": -0.69}, "in_equilibrium_with": ["solid CaAs₃ from the Materials Project", "solid CaAs from the Materials Project"]}, "opposite_growth": {"chemical_potentials_from_elements_at_0_K_eV": {"Zn": 0.0}, "in_equilibrium_with": ["elemental Zn"], "adds_to_formation_energy_eV": 0.69}}, "structure": {"cell": {"a": 4.146, "c": 6.99}, "sites": [["Ca", "1a", 0, 0, 0], ["Zn", "2d", "1/3", "2/3", 0.3691], ["As", "2d", "1/3", "2/3", 0.7404]], "relaxed_in": "r²SCAN", "starting_structure": "a measured one from the Crystallography Open Database"}, "ground_state": {"method": "r²SCAN", "program": "our DFT code", "energy_above_hull_meV_per_atom": 0, "magnetic_order": "none"}, "notes_on_the_results": {"notes": ["Aligned by the mean electrostatic potential, HSE06's valence-band top lies 0.18 eV below r²SCAN's, and its conduction-band bottom 0.24 eV above r²SCAN's, whose gap is 0.87 eV with the supercell's settings. Unless it is said below, a deep level stays put while those edges move, so its depth changes by that edge's shift.", "The level (0/−1) is shallow: no deeper state of its hole was found by a search that began in PBEsol, and a hydrogen-like model with a calculated band mass of 0.39 free-electron masses binds it by roughly 0.015 eV. The level (−1/−2) is shallow: no deeper state of its hole was found by a search that began in PBEsol, and a hydrogen-like model with a calculated band mass of 0.39 free-electron masses binds it by roughly 0.059 eV.", "At a charge of −2, its 4 nearest As (at first 2.51 to 2.60 Å away) move about 0.05 Å outwards, and its 3 nearest Zn (at first 3.01 Å away) move about 0.2 Å inwards.", "With the Fermi level at the valence-band top, the formation energy is 3.12 eV at a charge of +2 and 3.27 eV at +1. By these runs those charges are never stable, and in a larger cell the defect may not keep them.", "With the Fermi level less than 0.61 eV below the conduction-band bottom its energy is below zero, so it would form until it had pushed the Fermi level back.", "The remaining notes are on the crystal's structure and ground state.", "At its size, the gap in r²SCAN is typically 20 to 40% too narrow, by our tests, and can be under half the real one."]}, "run_times": {"this_property": ["Our DFT code, r²SCAN single point (5 atoms, 144 k-points): 6 s on 4 vCPUs (AMD EPYC).", "Our DFT code, HSE06 single point with band energies (5 atoms, 196 k-points, bands at 1 k-point): 22 s on 16 vCPUs (AMD EPYC).", "Our DFT code, r²SCAN single point with band energies (5 atoms, 240 k-points, bands at 4 k-points): 5 s on 4 vCPUs (AMD EPYC).", "Our DFT code, r²SCAN DFPT Γ-point phonons, permittivity and Born charges with their ground state (5 atoms, 243 k-points, 1,125-point k-mesh for the density and further k-points of its own for the field's response): 39 s on 16 vCPUs (AMD EPYC).", "pydefect, finite-size charge corrections, 17 runs: 2 to 3 s each on 4 vCPUs, summing to 40 s.", "Its runs, timed or not, include those on the perfect crystal, and any on an element, but not those behind its hull of competing phases."]}}